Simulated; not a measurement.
{"formula": "KLiIrCl6", "space_group": "P-31c", "property": "relaxed structure and formation energy", "method": {"name": "r²SCAN+rVV10", "program": "Our DFT code, and our DFT code for spin–orbit coupling, in r²SCAN's locally collinear form"}, "notes": ["A learned potential took the relaxation's first steps, and DFT finished it. No distortion of lower symmetry was looked for, except any that an order of spins or orbitals brings, so the crystal may be unstable against one.", "The values with spin–orbit coupling rest on a further run, with no atom moved and the spins started along c. All the others leave it out. In our tests on six compounds, our DFT code and VASP differed by 0.01 eV per atom on average in the coupling's effect on the formation energy.", "The hull is built from a list of measured and predicted phases of these elements, in the same method. Most of those were relaxed by a learned potential and then loosely by DFT, which in a few left the potential's cell as it was.", "In our tests the cohesive energies of 22 transition metals missed by 0.4 eV per atom on average, and a compound carries its elements' errors in proportion.", "The formation energy is relative to bcc K, bcc Li, fcc Ir and Cl₂ molecules.", "Our list of phases has no other structure of this formula, so none was compared.", "Its two gaps alone don't show whether spin–orbit coupling has inverted the bands.", "Without a U, the gap in r²SCAN+rVV10 of a compound with moments on an open d shell can be several times too narrow.", "The magnetic orders were compared without spin–orbit coupling, which is strong on Ir, and can change which is lowest.", "r²SCAN+rVV10 can choose the wrong magnetic order, or give one to a crystal that really has none."], "caution": "Some of these results are doubtful; see the notes after them.", "structure": {"cell": {"a": 6.283, "c": 13.58}, "sites": [["K", "2b", 0, 0, 0], ["Li", "2c", "1/3", "2/3", 0.25], ["Ir", "2d", "2/3", "1/3", 0.25], ["Cl", "12i", 0.022, 0.3757, 0.6505]], "relaxed_in": "r²SCAN+rVV10", "before_relaxation": {"source": "a calculated one from the Alexandria database", "space_group": "P-31c", "cell": {"a": 6.451, "c": 13.895}, "sites": [["K", "2b", 0, 0, 0], ["Li", "2c", "1/3", "2/3", 0.25], ["Ir", "2d", "2/3", "1/3", 0.25], ["Cl", "12i", 0.0268, 0.3791, 0.653]]}}, "values": {"formation_energy_eV_per_atom": -1.353, "energy_above_hull_meV_per_atom": 49, "cohesive_energy_eV_per_atom": 3.35, "band_gap_eV": 0.15, "gap_is_direct": true, "least_direct_gap_eV": 0.15, "density_g_per_cm3": 3.23, "volume_Å3_per_atom": 25.79, "magnetic_order": "ferromagnetic", "kind_of_order_is_decided_in_this_method": false, "net_moment_μB_per_formula_unit": 1.0, "formation_energy_with_spin_orbit_eV_per_atom": -1.381, "band_gap_with_spin_orbit_eV": 0.42, "dimensions_of_bonding": 3, "is_polar": false, "nearest_neighbours_Å": {"Ir–Cl": 2.33, "Li–Cl": 2.51, "K–Cl": 3.07}, "neighbours": {"K": "6 Cl at 3.07 Å [KCl₆ octahedron, angles 81 to 99°]", "Li": "6 Cl at 2.51 Å [LiCl₆ octahedron, angles 79 to 94°]", "Ir": "6 Cl at 2.33 Å [IrCl₆ octahedron, angles 87 to 94°]", "Cl": "1 Ir at 2.33 Å, 1 Li at 2.51 Å and 1 K at 3.07 Å"}, "shortest_distances_of_other_pairs_Å": {"Li–Ir": 3.63}, "lowest_mixture_of_other_formulas": [{"formula": "K2IrCl6", "space_group": "Fm-3m", "share_of_atoms": 0.5, "formation_energy_eV_per_atom": -1.483, "structure_is_by_analogy": true}, {"formula": "Li2IrCl6", "space_group": "Pnnm", "share_of_atoms": 0.5, "formation_energy_eV_per_atom": -1.323, "structure_is_by_analogy": true}], "energy_above_that_mixture_meV_per_atom": 49}, "notes_on_the_results": {"notes": ["Through its 6 Cl, Li shares edges with 3 Ir. Through its 6 Cl, Ir shares edges with 3 Li. That count leaves out K.", "The magnetic order is undecided, since the lowest states are too close to rank with confidence.", "A distortion to a lower symmetry strains the crystal by up to 0.9% and shifts atoms by up to 0.06 Å, which is averaged out in the structure that is given. Before that averaging, Ir has 6 Cl (2 at 2.30, 2 at 2.33 and 2 at 2.35 Å).", "The band gap is direct, at M. Both edges of the gap belong to the minority spin. The conduction bands are as low at a point near k = (0.33, 0, 0), to within 0.01 eV. Here k is in the reciprocal axes of the conventional cell.", "Spin–orbit coupling takes its largest spin moment from 0.53 to 0.06 μB.", "The two runs' gaps are 0.42 eV with the coupling and 0.17 eV without it. The gap with the coupling is given as it stands, so its difference from the ground state's own gap includes the change of PAW data. The spins' common axis was held where it started, and another may be lower in energy.", "With spin–orbit coupling, Ir's spin density can point many ways within each atom, and r²SCAN has no unique form for that. The run with it takes the locally collinear form, which follows the spin's direction at each point. The gap and Ir's spin can depend strongly on that choice, and on the code. The projected form, which is our DFT code's default and takes only the spin along one axis, tends to give narrower gaps, and the multicollinear form wider ones. None is known to be the most accurate. We haven't tested this form's energies or densities of states against another code."], "on_the_method": {"known_error": "On compounds with a large volume per atom in our tests, it missed measured formation enthalpies by 0.06 eV per atom and volumes by 1.7% on average. Its competing phases and elements may have used any of our builds. Put on one zero, their energies agreed within 0.13 meV per atom in nine of ten, but about one magnetic run in fifty ended in another state."}}, "run_times": {"relaxation_and_ground_state": ["The learned potential PET-MAD, first guess at the structure, which DFT may not use (18 atoms): 15 s on 4 vCPUs (Intel Xeon).", "Our DFT code, r²SCAN+rVV10 single point, 2 runs (18 atoms): 11 s (75 k-points, light settings) and 41 s (32 k-points, spin-polarised) on 4 vCPUs (Intel Xeon).", "Our DFT code, r²SCAN+rVV10 single point, 24 runs (spin-polarised): from 8 s (18 atoms, 75 k-points, light settings) to 75 s (36 atoms, 48 k-points, light settings) on 16 vCPUs, summing to 9.3 min.", "Our DFT code, r²SCAN+rVV10 relaxation, 5 runs (spin-polarised): from 15 s (18 atoms, 108 k-points, 5 steps) to 1.8 min (36 atoms, 24 k-points, 6 steps) on 16 vCPUs, summing to 4.7 min.", "Our DFT code, r²SCAN+rVV10 single point with band energies, 2 runs (18 atoms, 96 k-points, spin-polarised): 30 s (bands at 19 k-points) and 51 s (bands at 98 k-points) on 16 vCPUs (Intel Xeon).", "Our DFT code, r²SCAN+rVV10 single point with band energies (18 atoms, 32 k-points, bands at 15 k-points, spin-polarised): 31 s on 16 vCPUs (Intel Xeon).", "Our DFT code, r²SCAN+rVV10+SOC single point with band energies (18 atoms, 32 k-points, bands at 15 k-points, with a search for the band edges over many further k-points): 4.1 min on 16 vCPUs (Intel Xeon).", "Together these used 5.4 vCPU-hours."]}}